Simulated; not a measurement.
{"property": "how strain changes a point defect's energies", "host": "θ-phase CuAl2", "formula": "CuAl2", "defect": "Mo on a site of Al", "symbol": "Mo_Al", "method": "Plane-wave PAW DFT, in a supercell of 96 sites with 6×6×6 k-points, Methfessel–Paxton smearing of 0.2 eV and the defect's own symmetry, at 0 K and without vibrations, dispersion or spin–orbit coupling. It started on that site and was rattled and relaxed, and no other site was searched. PBEsol relaxed the atoms to 0.005 eV/Å without strain, and to 0.01 at each strain of the series. r²SCAN and RPBE each moved the atoms again, without strain. Each method has its own lattice and elastic constants, and its cutoff's middle is 390 eV in PBEsol, 450 eV in r²SCAN and 390 eV in RPBE. Each relaxed cell was searched for lower electronic states of that symmetry. A strained one starts from the unstrained structure and magnetic order, so another form may come lower under strain. Dipoles come from the stress less the perfect supercell's, averaged over the defect's own symmetry.", "known_error": "On about 4×4×4 k-points the main method (PBEsol, or RPBE in Fe, Co and Ni) missed 63 measured volumes of solutes and vacancies in elemental metals by just over 25% of their mean size on average, with every clear sign right, which narrowly fails a mark that was set beforehand. It was worst in iron and for both vacancies that were checked, whose contractions came out about twice the measured ones. No compound was checked. The series' departures from straight lines depend on the k-mesh, and are unsure.", "definitions": "Strain and stress are positive in tension. The conventional cell's a lies along x and its b in the plane of x and y, and tensors are listed as xx, yy, zz, yz, xz and xy. The elastic dipole is minus the formation energy's slope in the strain, with the atoms' chemical potentials fixed. The relaxation volume is that energy's slope in the pressure, where 1 Å³ is 6.24 meV/GPa. It's the crystal's change of volume at a fixed number of sites. An atom's listed neighbours are only its nearest, and may leave out bonds that are over about a tenth longer. Under biaxial strain the crystal is a film on the named plane with a free face, and under uniaxial stress a bar along the named direction with free sides, both by linear elasticity.", "notes": ["In this host the slopes under biaxial strain or uniaxial stress may depend on the k-mesh. In three of eight repeats on a finer k-mesh in non-cubic metals, a single defect's slope under biaxial strain or uniaxial stress moved by 12 to 17%, while its volume held."], "host_crystal": {"space_group": "I4/mcm", "a_b_c_Å": {"PBEsol": [5.999, 5.999, 4.818], "r²SCAN": [6.001, 6.001, 4.8], "RPBE": [6.107, 6.107, 4.913]}, "volume_per_atom_Å3": {"PBEsol": 14.45, "r²SCAN": 14.4, "RPBE": 15.27}, "bulk_modulus_GPa": {"PBEsol": 109, "r²SCAN": 114, "RPBE": 94}, "elastic_constants_in_PBEsol_GPa": {"C11": 186, "C12": 78, "C13": 65, "C33": 194, "C44": 33, "C66": 54}}, "structure_in_PBEsol": {"point_group_within_0.04_Å": "mm2", "in_words": "One Mo has 1 Al at 2.54 Å and 4 Cu at 2.74 Å, and lies 0.37 Å from a site of Al, which in the perfect crystal has 5 neighbours at a mean 2.59 Å.", "nearest_atoms_Å": ["Mo 0.00 0.00 0.00", "Al -1.79 -1.79 0.00", "Cu -0.72 2.35 1.20", "Cu -0.72 2.35 -1.20", "Cu 2.35 -0.72 -1.20", "Cu 2.35 -0.72 1.20"]}, "Bader_charges_and_volumes_in_PBEsol": "Mo -0.58 e and 20.9 Å³; the perfect host's Al +0.90 e and 11.9 Å³; the perfect host's Cu -1.81 e and 19.5 Å³", "elastic_dipole_eV": {"PBEsol": [-1.3, -1.3, -4.3, 0.0, 0.0, 0.6], "r²SCAN": [-1.0, -1.0, -2.8, 0.0, 0.0, 0.5], "RPBE": [-1.2, -1.2, -3.9, 0.0, 0.0, 0.7]}, "relaxation_volume_Å3": {"PBEsol": -3.4, "r²SCAN": -2.3, "RPBE": -3.6}, "slopes_of_the_formation_energy": {"meV_per_%_of_biaxial_strain": {"(0 0 1)": {"PBEsol": -3, "r²SCAN": 2, "RPBE": -2}}, "meV_per_%_of_strain_under_uniaxial_stress": {"[1 0 0]": {"PBEsol": -1, "r²SCAN": 1, "RPBE": -1}}}, "agreement_of_the_methods": "Each of the defect's volumes and slopes has 3 methods. Of the 1 that aren't close to zero, they agree on every sign, and their range is a median 36% of the largest size.", "series_in_PBEsol": {"hydrostatic_pressure": {"volume_change_%": [-1.5, 0.0, 1.5], "pressure_GPa": [1.69, 0.0, -1.58], "defect": {"change_in_formation_energy_meV": [-34, 0, 36], "mean_distance_from_Mo_to_its_1_nearest_Al_Å": [2.531, 2.539, 2.547]}}, "biaxial_strain_on_(0 0 1)": {"strain_%": [-2.0, -1.0, 0.0, 1.0, 2.0], "stress_GPa": [-4.53, -2.26, 0.0, 2.13, 4.16], "volume_change_per_unit_strain": 1.33, "defect": {"change_in_formation_energy_meV": [4, 0, 0, -11, -42], "mean_distance_from_Mo_to_its_1_nearest_Al_Å": [2.524, 2.531, 2.539, 2.545, 2.551]}}, "uniaxial_stress_along_[1 0 0]": {"strain_%": [-1.0, 0.0, 1.0], "stress_GPa": [-1.43, 0.0, 1.45], "volume_change_per_unit_strain": 0.44, "defect": {"change_in_formation_energy_meV": [-4, 0, -8], "mean_distance_from_Mo_to_its_1_nearest_Al_Å": [2.537, 2.539, 2.541]}}}, "run_times": ["PBEsol relaxation, in the DFT code (96 atoms): 29 s on 32 vCPUs (AMD EPYC).", "PBEsol relaxation and search for lower states of the perfect supercell, in the DFT code (96 atoms): 37 s on 32 vCPUs (AMD EPYC).", "PBEsol relaxation and search for lower states, in the DFT code (96 atoms): 351 s on 32 vCPUs (AMD EPYC).", "PBEsol relaxations and searches for lower states under strain of the perfect supercell, in the DFT code, 3 runs (96 atoms): 70 to 139 s each on 32 vCPUs (AMD EPYC).", "PBEsol relaxations and searches for lower states under strain, in the DFT code, 3 runs (96 atoms): 740 to 1,429 s each on 32 vCPUs (AMD EPYC).", "r²SCAN relaxation and search for lower states of the perfect supercell, in the DFT code (96 atoms): 51 s on 32 vCPUs (AMD EPYC).", "r²SCAN relaxation and search for lower states, in the DFT code (96 atoms): 702 s on 32 vCPUs (AMD EPYC).", "RPBE relaxation and search for lower states of the perfect supercell, in the DFT code (96 atoms): 33 s on 32 vCPUs (AMD EPYC).", "RPBE relaxation and search for lower states, in the DFT code (96 atoms): 447 s on 32 vCPUs (AMD EPYC)."]}